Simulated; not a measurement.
{"formula": "CaGa2MoO6", "space_group": "C2/c", "property": "Bader charges", "method": {"name": "r²SCAN+U (U = 2.7 eV on Mo), with Bader's analysis of the density", "program": "our DFT code", "known_error": "In our tests on over 100 crystals, our DFT code's and VASP's mean charges of an element differed by 0.01 e in the median, and by about 0.3 e at most, in perchlorates, where our DFT code's match a calculation with all the electrons."}, "notes": ["Sites are numbered by element in the order of the structure's list, and are given only where an element's atoms differ by 0.05 e or more.", "A Bader charge is not an oxidation state: in a salt it's usually smaller, and in an alloy it also counts how the atoms share the space.", "Our own script averages the atoms' charges, and gives any maximum of the density on a bond between two like atoms of a non-metal or metalloid to those atoms.", "The remaining notes are on the crystal's structure and ground state.", "The gap in r²SCAN+U may be too narrow, but a U on Mo or W can also open a gap in a crystal that is really a metal.", "r²SCAN+U can choose the wrong magnetic order, or give one to a crystal that really has none."], "structure": {"cell": {"a": 9.644, "b": 9.565, "c": 5.421, "beta": 98.72}, "sites": [["Ca", "4e", 0, 0.0893, 0.25], ["Ga", "8f", 0.187, 0.4089, 0.2988], ["Mo", "4e", 0, 0.7227, 0.25], ["O", "8f", 0.1054, 0.2729, 0.0902], ["O", "8f", 0.1214, 0.1125, 0.646], ["O", "8f", 0.139, 0.4242, 0.6224]], "relaxed_in": "r²SCAN+U (U = 2.7 eV on Mo)", "starting_structure": "a calculated one from the Alexandria database"}, "values": {"mean_charges_e": {"Ca": 1.58, "Ga": 1.93, "Mo": 2.39, "O": -1.31}, "charges_of_unlike_sites_e": {"O1": -1.26, "O2": -1.35, "O3": -1.31}, "mean_basin_volumes_Å3": {"Ca": 11.3, "Ga": 8.9, "Mo": 10.8, "O": 13.9}}, "ground_state": {"method": "r²SCAN+U", "program": "our DFT code", "energy_above_hull_meV_per_atom": 57, "magnetic_order": "antiferromagnetic"}, "run_times": {"this_property": ["Our DFT code, r²SCAN+U single point with Bader charges (20 atoms, 160 k-points, spin-polarised): 78 s on 16 vCPUs (AMD EPYC)."]}}